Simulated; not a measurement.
{"material": "amorphous Hf₈₉Ta₁₁ oxide", "nominal_atomic_percent": {"Hf": 29.13, "O": 67.27, "Ta": 3.6}, "how_its_cells_were_made": "The learned potential PET-MAD-S 1.6 cooled 6 melts of about 100 atoms (starting temperature 4100 to 4400 K) at 91 to 97 K/ps, with its pressure corrected to DFT's, to 45% of their starting temperature, and then to 300 K in a few ps. VASP, in r²SCAN+rVV10 without spin, then relaxed each glass's atoms and volume at 0 K. Springs kept the hot anions from pairing. So fast a quench leaves more disorder than a real glass has, and the composition may really crystallise or unmix.", "cell": "Number 5 of 6. One cell's values scatter about the glass's.", "atoms_in_the_cell": {"Hf": 29, "O": 68, "Ta": 4}, "structure": {"method": "A learned potential's quench, last relaxed in r²SCAN+rVV10 by our DFT code.", "cubic_cell_side_angstrom": 10.723, "positions_angstrom": {"Hf": [[2.51, 6.54, 1.78], [7.88, 6.09, 9.14], [10.05, 7.97, 7.42], [0.71, 4.32, 4.38], [5.87, 6.36, 1.42], [4.25, 9.17, 2.13], [0.89, 5.96, 9.32], [0.98, 1.2, 3.39], [8.49, 1.21, 3.0], [9.64, 0.46, 6.48], [9.34, 5.92, 1.72], [3.42, 3.36, 6.12], [4.15, 8.51, 9.08], [1.24, 9.0, 10.67], [4.68, 5.31, 9.34], [9.47, 0.32, 10.4], [10.55, 3.1, 0.9], [2.57, 3.04, 9.14], [4.83, 9.91, 5.79], [8.07, 8.44, 4.61], [8.1, 8.87, 1.3], [4.74, 1.41, 3.28], [7.54, 3.06, 10.52], [1.76, 0.21, 7.94], [3.3, 3.49, 1.6], [7.18, 9.83, 8.27], [9.77, 3.5, 7.68], [8.07, 4.84, 4.55], [5.66, 6.85, 6.27]], "O": [[8.41, 9.47, 6.31], [0.1, 1.67, 7.45], [8.69, 4.02, 1.26], [4.08, 5.31, 0.95], [3.81, 6.74, 7.91], [2.3, 9.13, 8.86], [2.08, 4.75, 2.72], [5.37, 10.16, 9.22], [4.22, 3.81, 7.97], [9.81, 5.33, 3.59], [2.81, 1.59, 2.46], [8.35, 2.09, 6.7], [6.57, 3.99, 5.83], [2.71, 5.03, 9.58], [8.15, 7.97, 8.35], [4.12, 10.21, 3.86], [0.65, 0.06, 9.8], [4.27, 7.16, 2.57], [9.82, 4.21, 5.79], [4.7, 2.02, 5.29], [7.23, 5.69, 2.81], [0.81, 9.89, 3.78], [9.54, 2.36, 10.01], [5.19, 0.43, 1.52], [6.29, 0.42, 6.71], [6.27, 5.92, 8.0], [5.17, 7.18, 10.22], [7.94, 2.87, 4.09], [10.08, 7.88, 5.22], [0.75, 3.98, 8.59], [8.86, 0.16, 8.43], [6.44, 4.89, 10.54], [7.61, 6.57, 5.54], [6.17, 8.41, 1.73], [0.01, 7.9, 9.4], [9.68, 5.89, 8.16], [6.31, 1.69, 9.74], [6.61, 0.92, 4.06], [9.9, 0.97, 4.52], [1.7, 2.98, 0.34], [1.8, 2.56, 4.73], [7.73, 9.84, 10.36], [2.17, 7.14, 10.6], [0.04, 3.03, 2.95], [4.95, 3.24, 2.67], [3.81, 8.01, 5.64], [8.15, 9.95, 3.08], [1.66, 6.91, 4.4], [1.92, 4.77, 5.97], [3.27, 10.39, 6.78], [6.13, 8.47, 4.88], [2.47, 2.15, 7.32], [0.45, 6.94, 1.98], [10.65, 5.19, 0.24], [9.1, 7.74, 2.89], [4.24, 2.83, 10.61], [10.45, 1.08, 1.66], [2.19, 8.62, 2.07], [3.08, 1.0, 9.43], [8.14, 4.02, 8.82], [4.25, 5.45, 5.69], [10.05, 9.36, 0.83], [3.65, 9.62, 0.23], [8.03, 6.92, 0.43], [1.18, 6.93, 7.31], [5.58, 8.6, 7.41], [0.3, 9.75, 7.05], [7.99, 1.42, 1.1]], "Ta": [[4.73, 0.84, 10.4], [0.39, 8.1, 3.57], [2.67, 6.62, 6.14], [6.77, 2.15, 5.64]]}}, "density": {"method": "The volume that VASP's r²SCAN+rVV10 gave after the learned potential's quench.", "known_error": "It was 4% from the measured density (root mean square) in 45 oxide glasses and dense films.", "g_per_cm3": 9.41}, "thermal_conductivity": {"method": "Calculated by the harmonic theory of Allen and Feldman, in r²SCAN+rVV10 without spin, by our plane-wave PAW DFT code. That relaxed the cell's atoms again at its volume, to 0.003 eV/Å, and found its force constants by perturbation theory, at 500 eV and Γ. They were interpolated to 4×4×4 wavevectors, with the long-ranged forces of the Born charges. A mode's diffusivity sums its couplings to the others by the heat flux, and we gave that sum's delta function a Gaussian's standard deviation of 1.1 meV, which is four spacings of the lower half of the modes. The modes have Bose–Einstein statistics, and the structure is frozen at every temperature. Anharmonicity, the long free paths of sound waves, any electrons' heat and a film's interfaces are left out.", "known_error": "It usually reads low, and it failed its check on films. For about 55 bulk oxide glasses at room temperature, it gave a median 0.8 of the measured value, and 0.65 to 1.1 for eight in ten. About a quarter of those were measured as diffusivities, which we multiplied by our own heat capacities. For 19 oxide and nitride films the median was 0.8 too, but that range was 0.5 to 1.6, and it predicted the changes between one laboratory's films no better than assuming none. In–Zn and In–Ga–Zn oxides read 0.45 to 0.75, and no oxide of Hf or Zr could be checked. Other temperatures are nearly unchecked, and the cold values can be much lower still, as Si₃N₄'s was at 100 K.", "at_300_k_w_per_m_k": 0.848, "along_x_y_and_z_at_300_k_w_per_m_k": [0.884, 0.898, 0.761], "by_temperature_w_per_m_k": {"100 K": 0.414, "150 K": 0.572, "200 K": 0.694, "250 K": 0.783, "300 K": 0.848, "400 K": 0.93, "500 K": 0.976, "600 K": 1.0}}, "dielectric_response": {"method": "Perturbation theory in r²SCAN+rVV10 by our DFT code, on a shifted 2×2×2 mesh, with the ions' part from the harmonic modes at Γ. One soft mode can dominate that part in a cell.", "known_error": "These weren't themselves checked against measurements. In 356 oxide cells both constants were a median 2% above those of a method in VASP, whose static constant erred by about 25% against measured oxides. That one was 1.6 to 1.8 times too high for five of nine films with much La or Zr, and only 0.4 to 0.6 of the four highest measured constants, those of Nb₂O₅, SrTa₂O₆, LaLuO₃ and a bismuth borate.", "electronic_dielectric_constant": 4.48, "static_dielectric_constant": 19.9, "mean_born_charges_e": {"Hf": 5.07, "O": -2.51, "Ta": 5.86}}, "run_times": ["r²SCAN+rVV10 relaxation, perturbation theory with a field and Allen–Feldman sums in our DFT code (101 atoms): 883 s on 16 vCPUs (AMD EPYC)."]}